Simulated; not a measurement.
{"formula": "Co2P2O7", "space_group": "P-1", "property": "infrared spectrum", "method": {"name": "PBEsol+U (U = 3.32 eV on Co), from the harmonic vibrations at Γ and the Born charges", "program": "dft", "known_error": "In our tests of r²SCAN on 200 measured infrared and Raman lines of 41 crystals, half of the frequencies were within 1.6% and nine in ten within 7%, soft ones worst, but no intensity was compared with a measurement; none of those tests was in PBEsol+U."}, "notes": ["By symmetry, the optical modes are 15Ag, seen in Raman spectra alone; and 15Au, seen in infrared spectra alone.", "The remaining notes are on the crystal's structure and ground state.", "The crystal's structure is within 0.1 Å of space group C2/m.", "In our tests on oxides, the gap in r²SCAN with a U missed measured ones by 0.5 eV on average, and was about as often too wide as too narrow.", "r²SCAN+U can choose the wrong magnetic order, or give one to a crystal that really has none.", "With a U, an order of the d orbitals can distort a crystal far more than it really does."], "caution": "Some of these results are doubtful; see the notes after them.", "structure": {"cell": {"a": 4.496, "b": 5.277, "c": 5.306, "alpha": 103.89, "beta": 97.85, "gamma": 98.03}, "sites": [["Co", "2i", 0.4954, 0.3082, 0.6872], ["P", "2i", 0.0926, 0.7794, 0.7837], ["O", "1a", 0, 0, 0], ["O", "2i", 0.2126, 0.379, 0.376], ["O", "2i", 0.2757, 0.6173, 0.9258], ["O", "2i", 0.2803, 0.9233, 0.624]], "relaxed_in": "r²SCAN+U (U = 2.3 eV on Co)", "starting_structure": "a calculated one from the Materials Project"}, "values": {"infrared_active_lines": 15, "strongest_line_cm-1": 1016, "its_intensity_km_per_mol": 2245, "total_intensity_km_per_mol": 9338, "highest_polar_longitudinal_frequency_cm-1": 1201, "lines": [{"frequency_cm-1": 85, "symmetry": "Au", "relative_intensity": 1, "raman_active": false, "kinetic_energy": "O 89%", "motion": "bends P₂O₇ groups"}, {"frequency_cm-1": 153, "symmetry": "Au", "relative_intensity": 16, "raman_active": false, "kinetic_energy": "Co 55%, O 34%", "motion": "stretches Co–O"}, {"frequency_cm-1": 263, "symmetry": "Au", "relative_intensity": 18, "raman_active": false, "kinetic_energy": "Co 50%, O 38%", "motion": "stretches Co–O"}, {"frequency_cm-1": 306, "symmetry": "Au", "relative_intensity": 13, "raman_active": false, "kinetic_energy": "O 51%, Co 38%", "motion": "stretches Co–O"}, {"frequency_cm-1": 485, "symmetry": "Au", "relative_intensity": 18, "raman_active": false, "kinetic_energy": "O 61%, P 34%", "motion": "bends P₂O₇ groups"}, {"frequency_cm-1": 498, "symmetry": "Au", "relative_intensity": 40, "raman_active": false, "kinetic_energy": "O 70%, P 30%", "motion": "bends P₂O₇ groups"}, {"frequency_cm-1": 902, "symmetry": "Au", "relative_intensity": 37, "raman_active": false, "kinetic_energy": "O 90%", "motion": "stretches P–O"}, {"frequency_cm-1": 1016, "symmetry": "Au", "relative_intensity": 100, "raman_active": false, "kinetic_energy": "O 57%, P 43%", "motion": "stretches P–O antisymmetrically"}, {"frequency_cm-1": 1035, "symmetry": "Au", "relative_intensity": 97, "raman_active": false, "kinetic_energy": "O 58%, P 42%", "motion": "stretches P–O antisymmetrically"}, {"frequency_cm-1": 1108, "symmetry": "Au", "relative_intensity": 52, "raman_active": false, "kinetic_energy": "O 92%", "motion": "stretches P–O antisymmetrically"}], "all_absorbing_lines_cm-1": [85, 115, 153, 202, 263, 306, 394, 462, 485, 498, 548, 902, 1016, 1035, 1108], "their_relative_intensities": [1, 1, 16, 4, 18, 13, 6, 3, 18, 40, 10, 37, 100, 97, 52]}, "ground_state": {"method": "r²SCAN+U", "program": "dft", "energy_above_hull_meV_per_atom": 8, "magnetic_order": "antiferromagnetic"}, "notes_on_the_results": {"notes": ["Perturbation theory here doesn't take r²SCAN+U with spin, so the crystal was relaxed again in PBEsol+U, with a U of 3.32 eV on Co. These results are for that crystal, and the structure that is given is the one from which it began. The new cell is 0.6% smaller, and its gap on the k-mesh is 3.02 eV.", "The second strongest line, at 1035 cm⁻¹, is 97% as strong as the strongest, so a small error could make them change places.", "The Born charges, as means over directions and each element's atoms, are 2.45 for Co, 4.10 for P and −1.87 for O.", "The lines are at their harmonic, transverse frequencies. Stability away from Γ wasn't calculated. Only some are described one by one, mostly the strongest. Intensities are areas, averaged over directions and for a mole of the formula as it's written. A relative one has the largest as 100. Only the main shares of the kinetic energy are given.", "The remaining notes are on the crystal's structure and ground state.", "The crystal's relaxation began in space group C2/m with 11 atoms in the primitive cell, and didn't keep that symmetry.", "The crystal lies 8 meV per atom above another structure of this formula, a measured one (COD 2006658) in space group P2_1/c."]}, "run_times": {"this_property": ["PBEsol+U single point, 4 runs (22 atoms, spin-polarised): from 9 s (24 k-points, light settings) to 2.0 min (40 k-points) on 4 vCPUs (AMD EPYC), summing to 2.8 min.", "PBEsol+U search for the lowest filling of the orbitals, 2 runs (22 atoms, 12 k-points, spin-polarised, light settings): 8 to 43 s each on 4 vCPUs (AMD EPYC).", "PBEsol+U relaxation, 2 runs (22 atoms, spin-polarised): 47 s (40 k-points, 10 steps) and 86 s (168 k-points, 2 steps) on 16 vCPUs.", "PBEsol+U single point with band energies, 3 runs (22 atoms, 168 k-points, spin-polarised): from 17 s (bands at 52 k-points) to 78 s (bands at 171 k-points) on 16 vCPUs (AMD EPYC), summing to 2.0 min.", "PBEsol+U DFPT Γ-point phonons, permittivity and Born charges with their ground state (22 atoms, 40 k-points, 96-point k-mesh for the field's response in a reduced basis, spin-polarised): 32 min on 16 vCPUs (AMD EPYC).", "Together these used 9.9 vCPU-hours."]}}